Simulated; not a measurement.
{"material": "HfO2 with In on 6.25% of the cation sites and compensating vacancies on 1.56% of the O sites, stress-free", "wanted": "its permittivity, stiffness and piezoelectric constants", "series": ["HfO2 with 2 X on cation sites and 1 anion vacancy, in a cell of 32 formula units, stress-free: the element X changes", "Fluorite oxides with 2 In on cation sites and 1 anion vacancy, in a cell of 32 formula units, stress-free: the host changes", "HfO2 with 2n In on cation sites and n anion vacancies, in a cell of 32 formula units, stress-free: the number n changes"], "method": "Plane-wave PAW DFT in our DFT code, at 0 K, in a neutral periodic cell of 32 formula units, Hf30In2O63, with a smooth cutoff centred at 570 eV (510 in HSE06). Structures were searched with the learned potential PET-MAD, and relaxed on the forces of r²SCAN+rVV10. The cations are in one fixed quasi-random arrangement. Vacancies and guest anions are on the lowest sites that a search of each stress-free phase found. The search for the tetragonal phase leans against forms in which Hf and Zr lose their eighth bond, so such a form can lie lower. The cell's edges are relaxed and its angles held, but for the monoclinic one. Values in r²SCAN, PBEsol, LDA and HSE06 are each relaxed again in that functional, on its own lattice. Gaps are between the last filled and the first empty level on four k-points that include Γ, after a search for lower electronic states. Optical permittivities and Born charges are by perturbation theory, on k-points that our DFT code refines. The ions' harmonic response, the stiffness and the Berry phases are by finite differences on the k-point (¼, ¼, ¼), and in HSE06 on those four points.", "definitions": "Permittivities are relative and at fixed strain, stiffnesses are at fixed field, and piezoelectric constants are the proper ones. All are those of one domain, with no part from moving walls, hopping defects or a change of phase. Axes 1, 2 and 3 are x, y and z, which lie along or near each cell's a, b and c. In the polar phase a is the long axis, and c points along the polarisation as counted from the fluorite structure. The tetragonal phase has a cell like the fluorite's, and its fourfold axis is that of its largest shift, which is usually a. d33f is along c, with the plane across it clamped. A mean is a third of the trace. The effective polar frequency is that at which one vibration with all the Born charges' strength would give the ions' part of the permittivity. The shifts are means along axis 3, for a field or a strain along it, and linearity is tested only there. Coordinations are Hoppe's effective ones.", "known_errors": ["Mean errors of r²SCAN+rVV10 against measurements at room temperature, with marks that were set beforehand: monoclinic and polar fluorites' static permittivity, 17% on 4 values (mark 25%); bulk yttria-stabilised zirconia's static permittivity, 21% on 4 values (mark 20%) and 44% on 1 change with doping, which misses; doped tetragonal and cubic films' static permittivity, 41% on 6 values (mark 25%), which misses; yttria-stabilised zirconia's optical permittivity, 9% on 1 value (mark 10%).", "For HfO2 and its alloys alone, the sizes were off by these amounts: static permittivity −31 to +145% (8 values).", "For ZrO2 and its alloys alone, the sizes were off by these amounts: static permittivity −11 to +27% (6 values); optical permittivity +9% (1 value).", "Laboratories differ by up to about half on these permittivities. Stiffnesses, piezoelectric constants, strained films and uncompensated vacancies weren't checked against measurements.", "Against denser k-meshes, in one or two doped cells, the semilocal permittivities, stiffnesses and e33 moved by 0.2% at most, and the shears' e by under 2%, but the one k-point splits tetragonal HfO2's two equal principal values by up to 6%.", "In 16 polar cells VASP, along our DFT code's patterns of shifts, differed on average by 2.9% in the ions' part of ε33, 3.7% in e33 and 0.6% in C33.", "In 3 doped hafnias, the standard deviation between two or three quasi-random arrangements was 0 to 2% in the monoclinic phase's mean static permittivity, 1 to 5% in the polar one's, 18 to 39% in the tetragonal one's and 7 to 43% in e33.", "In 5 doped zirconias, the standard deviation between two or three quasi-random arrangements was 0 to 1% in the monoclinic phase's mean static permittivity, 1 to 10% in the polar one's, 2 to 7% in the tetragonal one's and 3 to 32% in e33."], "doubts": ["Some of these results are doubtful; see the notes after them."], "phases": {"polar orthorhombic (Pca2₁)": {"mean_static_permittivity": {"r²SCAN+rVV10": 20.6, "r²SCAN": 21.3, "PBEsol": 22.0, "LDA": 20.8, "HSE06": 20.5}, "static_permittivity_11_22_33": {"r²SCAN+rVV10": [18.3, 22.0, 21.5], "r²SCAN": [18.8, 22.8, 22.2], "PBEsol": [19.5, 23.8, 22.6], "LDA": [18.6, 22.6, 21.3], "HSE06": [18.1, 21.8, 21.7]}, "mean_optical_permittivity": {"r²SCAN+rVV10": 4.69, "r²SCAN": 4.67, "PBEsol": 5.1, "LDA": 5.12, "HSE06": 4.38}, "e33_C_per_m2": {"r²SCAN+rVV10": -1.19, "r²SCAN": -1.09, "PBEsol": -1.14, "LDA": -1.26, "HSE06": -1.11}, "e31_C_per_m2": {"r²SCAN+rVV10": -1.38, "r²SCAN": -1.63, "PBEsol": -1.38, "LDA": -1.12, "HSE06": -1.66}, "e32_C_per_m2": {"r²SCAN+rVV10": -1.23, "r²SCAN": -1.23, "PBEsol": -1.19, "LDA": -1.16, "HSE06": -1.2}, "e15_C_per_m2": {"r²SCAN+rVV10": -0.14, "r²SCAN": -0.2, "PBEsol": -0.14, "LDA": -0.07, "HSE06": -0.22}, "e24_C_per_m2": {"r²SCAN+rVV10": 0.6, "r²SCAN": 0.59, "PBEsol": 0.64, "LDA": 0.67, "HSE06": 0.51}, "d33_pm_per_V": {"r²SCAN+rVV10": -1.7, "r²SCAN": -1.3, "PBEsol": -1.6, "LDA": -2.1, "HSE06": -1.3}, "d31_pm_per_V": {"r²SCAN+rVV10": -2.4, "r²SCAN": -3.4, "PBEsol": -2.5, "LDA": -1.4, "HSE06": -3.7}, "d32_pm_per_V": {"r²SCAN+rVV10": -1.5, "r²SCAN": -1.4, "PBEsol": -1.5, "LDA": -1.6, "HSE06": -1.2}, "d15_pm_per_V": {"r²SCAN+rVV10": -1.6, "r²SCAN": -2.3, "PBEsol": -1.7, "LDA": -0.8, "HSE06": -2.6}, "d24_pm_per_V": {"r²SCAN+rVV10": 6.6, "r²SCAN": 6.6, "PBEsol": 7.5, "LDA": 7.5, "HSE06": 5.5}, "d33f_pm_per_V": {"r²SCAN+rVV10": -2.92, "r²SCAN": -2.67, "PBEsol": -2.95, "LDA": -3.12, "HSE06": -2.7}, "C11_C22_C33_GPa": {"r²SCAN+rVV10": [393, 405, 406], "r²SCAN": [371, 403, 406], "PBEsol": [373, 385, 387], "LDA": [409, 405, 403], "HSE06": [365, 408, 411]}, "C23_C13_C12_GPa": {"r²SCAN+rVV10": [136, 121, 156], "r²SCAN": [134, 112, 146], "PBEsol": [132, 119, 150], "LDA": [141, 135, 168], "HSE06": [134, 108, 143]}, "C44_C55_C66_GPa": {"r²SCAN+rVV10": [92, 89, 125], "r²SCAN": [90, 84, 121], "PBEsol": [85, 83, 117], "LDA": [89, 91, 127], "HSE06": [92, 82, 120]}, "Hill_bulk_and_shear_moduli_GPa": {"r²SCAN+rVV10": [225, 112], "r²SCAN": [218, 109], "PBEsol": [216, 105], "LDA": [234, 111], "HSE06": [217, 110]}, "gap_eV": {"r²SCAN+rVV10": 3.94, "r²SCAN": 4.01, "PBEsol": 3.49, "LDA": 3.48, "HSE06": 5.13}, "lattice_constants_A": {"r²SCAN+rVV10": [5.232, 5.028, 5.062], "r²SCAN": [5.248, 5.04, 5.077], "PBEsol": [5.231, 5.028, 5.061], "LDA": [5.184, 4.987, 5.017], "HSE06": [5.246, 5.043, 5.079]}, "what_explains_them_in_r²SCAN+rVV10": {"volume_per_cation_site_A3": 33.29, "density_g_per_cm3": 10.275, "by_element": {"In": {"coordination": 6.1, "bond_A": 2.18, "bader_charge_e": 2.01, "mean_born_charge_e": 3.61, "shift_against_O_pm_per_MV_per_cm": 0.8, "shift_against_O_pm_per_percent_of_strain": -1.12}, "Hf": {"coordination": 6.7, "bond_A": 2.129, "bader_charge_e": 2.73, "mean_born_charge_e": 5.17, "shift_against_O_pm_per_MV_per_cm": 0.68, "shift_against_O_pm_per_percent_of_strain": -0.9}, "O": {"coordination": 3.4, "bond_A": 2.131, "bader_charge_e": -1.36, "mean_born_charge_e": -2.58}}, "largest_shear_stress_that_the_held_shape_leaves_GPa": 0.6, "anions'_mean_polar_shift_A": 0.268, "vacancies'_and_guest_anions'_sites": [{"what": "anion vacancy", "bonded_sites": ["Hf", "Hf", "In"], "nearest_dopant_A": 2.2}], "effective_polar_frequency_per_cm": 309, "ions'_part_of_the_permittivity_33": {"linear": 16.9, "between fields of ±1 MV/cm": 16.9}, "with_the_ions_clamped": {"e33_C_per_m2": 0.58, "C33_GPa": 451}, "ions'_part_of_e33_C_per_m2": {"linear": -1.77, "between strains of ±0.5%": -1.77}}}, "tetragonal (P4₂/nmc)": {"mean_static_permittivity": {"r²SCAN+rVV10": 30.3, "r²SCAN": 30.7, "PBEsol": 31.2, "LDA": 30.1, "HSE06": 29.0}, "static_permittivity's_principal_values": {"r²SCAN+rVV10": [19.1, 34.1, 37.7], "r²SCAN": [18.9, 35.3, 37.8], "PBEsol": [20.2, 35.4, 38.1], "LDA": [20.5, 33.0, 36.9], "HSE06": [18.8, 32.9, 35.4]}, "mean_optical_permittivity": {"r²SCAN+rVV10": 4.7, "r²SCAN": 4.67, "PBEsol": 5.11, "LDA": 5.14, "HSE06": 4.39}, "Hill_bulk_and_shear_moduli_GPa": {"r²SCAN+rVV10": [197, 75]}, "gap_eV": {"r²SCAN+rVV10": 4.07, "r²SCAN": 4.08, "PBEsol": 3.53, "LDA": 3.58, "HSE06": 5.21}, "lattice_constants_A": {"r²SCAN+rVV10": [5.178, 5.057, 5.078], "r²SCAN": [5.202, 5.069, 5.093], "PBEsol": [5.174, 5.056, 5.08], "LDA": [5.115, 5.014, 5.036], "HSE06": [5.195, 5.071, 5.094]}, "share_of_Hf_and_Zr_with_eight_bonds_of_those_that_vacancies_allow": {"r²SCAN+rVV10": 0.57, "r²SCAN": 0.53, "PBEsol": 0.53, "LDA": 0.57, "HSE06": 0.53}, "what_explains_them_in_r²SCAN+rVV10": {"volume_per_cation_site_A3": 33.24, "density_g_per_cm3": 10.292, "by_element": {"In": {"coordination": 6.1, "bond_A": 2.185, "bader_charge_e": 1.99, "mean_born_charge_e": 3.53, "shift_against_O_pm_per_MV_per_cm": 1.22}, "Hf": {"coordination": 6.7, "bond_A": 2.136, "bader_charge_e": 2.73, "mean_born_charge_e": 5.2, "shift_against_O_pm_per_MV_per_cm": 1.26}, "O": {"coordination": 3.4, "bond_A": 2.138, "bader_charge_e": -1.37, "mean_born_charge_e": -2.59}}, "largest_shear_stress_that_the_held_shape_leaves_GPa": 0.4, "anions'_mean_tetragonal_shift_along_a_b_c_A": [0.27, 0.0, 0.01], "vacancies'_and_guest_anions'_sites": [{"what": "anion vacancy", "bonded_sites": ["Hf", "Hf", "Hf", "In"], "nearest_dopant_A": 2.1}], "effective_polar_frequency_per_cm": 243, "ions'_part_of_the_permittivity_33": {"linear": 30.9, "between fields of ±1 MV/cm": 31.1}}}, "monoclinic (P2₁/c)": {"mean_static_permittivity": {"r²SCAN+rVV10": 17.0, "r²SCAN": 17.4, "PBEsol": 18.0, "LDA": 17.2, "HSE06": 16.7}, "static_permittivity's_principal_values": {"r²SCAN+rVV10": [14.1, 17.8, 19.1], "r²SCAN": [14.4, 18.1, 19.5], "PBEsol": [14.9, 18.7, 20.3], "LDA": [14.2, 17.9, 19.4], "HSE06": [14.2, 17.4, 18.7]}, "mean_optical_permittivity": {"r²SCAN+rVV10": 4.54, "r²SCAN": 4.51, "PBEsol": 4.92, "LDA": 4.94, "HSE06": 4.23}, "Hill_bulk_and_shear_moduli_GPa": {"r²SCAN+rVV10": [193, 99]}, "gap_eV": {"r²SCAN+rVV10": 3.83, "r²SCAN": 3.89, "PBEsol": 3.36, "LDA": 3.35, "HSE06": 5.03}, "lattice_constants_A": {"r²SCAN+rVV10": [5.275, 5.104, 5.18], "r²SCAN": [5.305, 5.127, 5.18], "PBEsol": [5.284, 5.11, 5.175], "LDA": [5.229, 5.061, 5.14], "HSE06": [5.311, 5.138, 5.174]}, "what_explains_them_in_r²SCAN+rVV10": {"angles_deg": [90.0, 90.0, 99.2], "volume_per_cation_site_A3": 34.41, "density_g_per_cm3": 9.94, "by_element": {"In": {"coordination": 6.0, "bond_A": 2.168, "bader_charge_e": 2.0, "mean_born_charge_e": 3.51, "shift_against_O_pm_per_MV_per_cm": 0.51}, "Hf": {"coordination": 6.7, "bond_A": 2.124, "bader_charge_e": 2.72, "mean_born_charge_e": 5.11, "shift_against_O_pm_per_MV_per_cm": 0.5}, "O": {"coordination": 3.4, "bond_A": 2.127, "bader_charge_e": -1.36, "mean_born_charge_e": -2.54}}, "largest_shear_stress_that_the_held_shape_leaves_GPa": 0.5, "vacancies'_and_guest_anions'_sites": [{"what": "anion vacancy", "bonded_sites": ["Hf", "Hf", "In"], "nearest_dopant_A": 2.1}], "effective_polar_frequency_per_cm": 344, "ions'_part_of_the_permittivity_33": {"linear": 13.1, "between fields of ±1 MV/cm": 13.1}}}}, "changes": {"from": "HfO2, stress-free", "the polar phase's mean static permittivity": {"r²SCAN+rVV10": -0.3, "r²SCAN": -0.3, "PBEsol": -0.3, "LDA": -0.3, "HSE06": -0.3, "methods_agree_on_the_sign": "yes"}, "the polar phase's e33, in C/m²": {"r²SCAN+rVV10": 0.21, "r²SCAN": 0.18, "PBEsol": 0.2, "LDA": 0.21, "HSE06": 0.19, "methods_agree_on_the_sign": "yes"}, "the polar phase's d33 with its plane clamped, in pm/V": {"r²SCAN+rVV10": 0.5, "r²SCAN": 0.43, "PBEsol": 0.47, "LDA": 0.52, "HSE06": 0.41, "methods_agree_on_the_sign": "yes"}, "the tetragonal phase's mean static permittivity": {"r²SCAN+rVV10": -49.3, "r²SCAN": -91.4, "PBEsol": -54.2, "LDA": -26.1, "HSE06": -52.3, "methods_agree_on_the_sign": "yes"}, "the monoclinic phase's mean static permittivity": {"r²SCAN+rVV10": -0.3, "r²SCAN": -0.2, "PBEsol": -0.2, "LDA": -0.3, "HSE06": -0.3, "methods_agree_on_the_sign": "too close to tell"}}, "r²SCAN+rVV10_structure_of_the_polar_phase": {"cell_A": [[10.464, 0.0, 0.0], [0.0, 10.056, 0.0], [0.0, 0.0, 10.125]], "fractional_positions": {"In": "0.9893 0.9880 0.0129; 0.7651 0.4972 0.7447", "Hf": "0.9836 0.9908 0.5018; 0.0152 0.7603 0.7516; 0.0169 0.7583 0.2505; 0.9826 0.4912 0.0008; 0.9835 0.4958 0.4941; 0.0259 0.2792 0.7416; 0.0152 0.2576 0.2509; 0.7485 0.9826 0.7424; 0.7659 0.9901 0.2487; 0.7339 0.7589 0.9980; 0.7318 0.7560 0.4953; 0.7660 0.4908 0.2496; 0.7374 0.2585 0.0012; 0.7361 0.2597 0.5027; 0.4826 0.9921 0.0018; 0.4807 0.9909 0.4989; 0.5130 0.7555 0.7497; 0.5159 0.7576 0.2480; 0.4861 0.4873 0.0027; 0.4848 0.4893 0.5005; 0.5185 0.2587 0.7519; 0.5181 0.2574 0.2512; 0.2642 0.9904 0.7531; 0.2659 0.9902 0.2514; 0.2347 0.7565 0.0005; 0.2327 0.7583 0.5021; 0.2715 0.4941 0.7521; 0.2668 0.4909 0.2505; 0.2320 0.2585 0.0022; 0.2354 0.2571 0.4982", "O": "0.8667 0.8826 0.8709; 0.8786 0.8535 0.6249; 0.8668 0.8566 0.3764; 0.8787 0.8453 0.1281; 0.9349 0.5932 0.8249; 0.8166 0.5900 0.5523; 0.9357 0.5872 0.3128; 0.8137 0.5867 0.0651; 0.8835 0.3327 0.8767; 0.8868 0.3597 0.6200; 0.8660 0.3543 0.3737; 0.8828 0.3576 0.1265; 0.8259 0.0964 0.5893; 0.9323 0.0903 0.3258; 0.8175 0.0928 0.0757; 0.6094 0.8954 0.8730; 0.6267 0.8914 0.6205; 0.6145 0.8943 0.3727; 0.6328 0.8950 0.1224; 0.6859 0.6736 0.8154; 0.5651 0.6586 0.5688; 0.6843 0.6616 0.3149; 0.5678 0.6599 0.0673; 0.6174 0.3894 0.8788; 0.6314 0.3907 0.6244; 0.6179 0.3936 0.3760; 0.6331 0.3936 0.1273; 0.6911 0.1548 0.8237; 0.5715 0.1534 0.5756; 0.6833 0.1571 0.3259; 0.5678 0.1591 0.0724; 0.3652 0.8547 0.8751; 0.3797 0.8557 0.6256; 0.3654 0.8538 0.3751; 0.3849 0.8553 0.1248; 0.4372 0.5867 0.8217; 0.3177 0.5895 0.5704; 0.4352 0.5880 0.3185; 0.3181 0.5882 0.0701; 0.3677 0.3526 0.8757; 0.3844 0.3533 0.6263; 0.3676 0.3547 0.3755; 0.3833 0.3527 0.1264; 0.4288 0.0923 0.8218; 0.3163 0.0902 0.5721; 0.4327 0.0902 0.3216; 0.3152 0.0890 0.0705; 0.1166 0.8938 0.8769; 0.1305 0.8969 0.6271; 0.1164 0.8942 0.3780; 0.1396 0.8862 0.1317; 0.1863 0.6635 0.8161; 0.0651 0.6623 0.5711; 0.1834 0.6575 0.3238; 0.0676 0.6581 0.0697; 0.1247 0.4026 0.8738; 0.1359 0.3991 0.6242; 0.1174 0.3928 0.3748; 0.1338 0.3951 0.1252; 0.1635 0.1540 0.8241; 0.0683 0.1612 0.5727; 0.1834 0.1583 0.3226; 0.0690 0.1641 0.0756"}}, "notes_on_the_results": {"doubts": ["In every method the tetragonal cell has distorted with the cell's own period, and only 53 to 57% of the Hf and Zr that could have eight bonds keep them. That can halve its permittivity."]}, "run_times": ["one phase's search with PET-MAD, and its r²SCAN+rVV10 relaxations in our DFT code, 3 runs (95 atoms): 784 to 1,295 s each on 4 vCPUs (AMD EPYC).", "one phase's search with PET-MAD, and its r²SCAN+rVV10 relaxations in our DFT code, 3 runs (95 atoms): 725 to 2,362 s each on 8 vCPUs (AMD EPYC).", "r²SCAN+rVV10 relaxations and responses to fields and strains, for 3 phases, in our DFT code (95 atoms): 271 s on one H200.", "the phases relaxed again in r²SCAN, in our DFT code, with steps from PET-MAD (95 atoms): 217 s on 4 vCPUs (AMD EPYC).", "r²SCAN relaxations and responses to fields and strains, for 3 phases, in our DFT code (95 atoms): 141 s on one H200.", "the phases relaxed again in PBEsol, in our DFT code, with steps from PET-MAD (95 atoms): 146 s on 4 vCPUs (AMD EPYC).", "PBEsol relaxations and responses to fields and strains, for 3 phases, in our DFT code (95 atoms): 117 s on one H200.", "the phases relaxed again in LDA, in our DFT code, with steps from PET-MAD (95 atoms): 178 s on 4 vCPUs (AMD EPYC).", "LDA relaxations and responses to fields and strains, for 3 phases, in our DFT code (95 atoms): 116 s on one H200.", "HSE06 relaxations and responses to fields and strains, for 3 phases, in our DFT code (95 atoms): 470 s on one H200."]}